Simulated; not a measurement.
{"material": "amorphous P₁₄Se₄₇Te₃₉", "nominal_atomic_percent": {"P": 14.0, "Se": 47.0, "Te": 39.0}, "how_its_cells_were_made": "A learned potential (a NEP) cooled 6 melts of about 100 atoms (starting temperature 1200 K) at 0.7 K/ps, under 0.3 GPa, and another, PET-MAD, annealed them. VASP, in r²SCAN+rVV10 without spin, then relaxed each glass's atoms and volume at 0 K. The melts were cooled under a load, which was chosen to bring six trial glasses near their measured densities. So fast a quench leaves more disorder than a real glass has, and the composition may really crystallise or unmix.", "cell": "Number 5 of 6. One cell's values scatter about the glass's.", "atoms_in_the_cell": {"P": 14, "Se": 47, "Te": 39}, "structure": {"method": "A learned potential's quench, last relaxed in r²SCAN+rVV10 by our DFT code.", "cubic_cell_side_angstrom": 14.719, "positions_angstrom": {"P": [[4.34, 9.39, 6.92], [12.74, 9.55, 2.59], [13.88, 12.93, 14.12], [12.96, 10.06, 8.13], [2.82, 12.33, 10.75], [6.21, 13.7, 11.27], [11.93, 6.49, 3.71], [5.37, 12.82, 13.18], [3.22, 13.24, 12.76], [7.18, 2.69, 9.01], [12.53, 0.37, 7.86], [0.19, 13.13, 8.66], [3.78, 4.13, 10.58], [13.97, 4.03, 3.83]], "Se": [[13.87, 10.44, 10.06], [3.31, 9.78, 8.71], [13.01, 5.19, 2.11], [7.21, 2.62, 1.27], [12.56, 5.02, 5.38], [10.84, 7.87, 9.2], [1.19, 0.93, 3.33], [4.42, 7.28, 6.29], [5.25, 2.35, 10.2], [11.21, 13.66, 6.62], [3.53, 14.32, 1.09], [6.61, 9.66, 6.78], [3.97, 5.9, 9.17], [10.56, 9.17, 2.21], [0.3, 12.46, 1.4], [13.69, 11.07, 6.43], [13.32, 5.67, 13.45], [7.99, 12.45, 10.72], [9.95, 0.01, 3.13], [13.44, 8.65, 0.62], [13.42, 8.13, 4.24], [6.73, 4.13, 7.33], [7.29, 6.69, 0.68], [8.13, 3.1, 3.4], [4.02, 5.03, 12.62], [9.21, 6.87, 6.06], [4.33, 10.62, 1.51], [12.8, 13.6, 9.6], [3.36, 10.54, 5.16], [4.95, 12.28, 9.91], [1.03, 8.59, 0.94], [1.76, 14.21, 9.98], [11.78, 2.33, 8.03], [8.89, 3.56, 10.24], [7.55, 11.88, 1.82], [2.42, 11.35, 13.85], [8.71, 14.04, 14.15], [9.61, 6.41, 12.06], [12.69, 7.82, 7.72], [1.99, 2.91, 10.25], [11.97, 11.79, 14.41], [3.42, 3.25, 1.34], [0.28, 11.3, 12.89], [14.72, 0.31, 7.26], [4.03, 6.89, 0.73], [7.58, 0.67, 8.43], [5.62, 14.56, 0.01]], "Te": [[1.52, 6.57, 9.57], [1.75, 7.97, 11.97], [7.09, 9.12, 10.32], [9.86, 1.6, 13.59], [10.09, 12.54, 12.62], [1.28, 2.04, 13.13], [1.65, 6.05, 1.03], [4.02, 12.72, 2.97], [0.83, 4.37, 6.92], [7.2, 6.47, 10.86], [2.97, 2.66, 7.31], [0.7, 2.45, 1.22], [2.54, 12.65, 6.34], [8.44, 6.95, 3.45], [3.91, 2.96, 4.67], [6.28, 9.4, 2.78], [9.19, 4.4, 6.43], [12.73, 1.21, 1.02], [10.3, 10.31, 8.45], [13.43, 0.58, 3.8], [8.17, 4.51, 14.48], [6.37, 5.08, 3.76], [13.76, 7.62, 11.79], [6.23, 9.73, 12.89], [9.81, 10.72, 5.55], [4.28, 7.41, 3.4], [4.48, 2.73, 13.84], [12.13, 3.89, 12.06], [9.3, 0.32, 5.59], [7.5, 12.11, 6.29], [13.34, 1.4, 12.79], [5.57, 0.73, 4.7], [1.41, 5.34, 4.26], [13.4, 12.42, 3.31], [4.82, 14.07, 7.04], [8.55, 9.62, 14.44], [9.9, 12.07, 2.7], [10.17, 1.42, 10.85], [10.25, 8.81, 12.35]]}}, "density": {"method": "The volume that VASP's r²SCAN+rVV10 gave after the learned potential's quench.", "known_error": "It was about 4% under the measured density in 32 chalcogenide glasses and films.", "g_per_cm3": 4.75}, "thermal_conductivity": {"method": "Calculated by the harmonic theory of Allen and Feldman, in r²SCAN+rVV10 without spin, by our plane-wave PAW DFT code. That relaxed the cell's atoms again at its volume, to 0.003 eV/Å, and found its force constants by perturbation theory, at 300 eV and Γ. They were interpolated to 4×4×4 wavevectors. The long-ranged forces of the Born charges are left out in this cell, where the filled and empty levels at that k-point, which may be a defect's, lie within 0.5 eV, and the levels there are smeared by 0.05 eV. A mode's diffusivity sums its couplings to the others by the heat flux, and we gave that sum's delta function a Gaussian's standard deviation of 0.32 meV, which is four spacings of the lower half of the modes. The modes have Bose–Einstein statistics, and the structure is frozen at every temperature. Anharmonicity, the long free paths of sound waves, any electrons' heat and a film's interfaces are left out.", "known_error": "It usually reads low, and it failed its check on changes. For about 35 chalcogenide glasses and films at room temperature, it gave a median of about 0.75 of the measured value, and 0.6 to 1.15 for eight in ten. Most bulk selenides read about 0.7, as did Ge₂Sb₂Te₅, the best-measured film, while one laboratory's films and two Te-rich glasses mostly read high. It followed the changes among bulk Ge–Ga–Se glasses, but among like tellurides it did worse than assuming none. Other temperatures are unchecked, and many such glasses soften or crystallise below 600 K.", "at_300_k_w_per_m_k": 0.132, "along_x_y_and_z_at_300_k_w_per_m_k": [0.133, 0.124, 0.139], "by_temperature_w_per_m_k": {"100 K": 0.124, "150 K": 0.129, "200 K": 0.131, "250 K": 0.132, "300 K": 0.132, "400 K": 0.133, "500 K": 0.133, "600 K": 0.133}}, "run_times": ["r²SCAN+rVV10 relaxation, perturbation theory and Allen–Feldman sums in our DFT code (100 atoms): 1,145 s on 16 vCPUs (AMD EPYC)."]}